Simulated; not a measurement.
{"title": "Neutral ligand's displacement, on hydroxylated monoclinic HfO₂(-111), with 2.3 terminal OH and 2.3 bridging OH per nm²: a surface O displaces CO from Cr(CO)₆", "sort": "neutral ligand's displacement", "process": "Steps of this sort occur in a precursor's half-cycle of atomic layer deposition. These molecules and this surface are one of many combinations that were calculated for comparison, and need not be a working process.", "equation": "Cr(CO)₆ → Cr(CO)₅* + CO", "notation": "A star marks what is bound to the surface. CO is carbonyl.", "surface": "hydroxylated monoclinic HfO₂(-111), with 2.3 terminal OH and 2.3 bridging OH per nm²", "molecules": ["Cr(CO)₆, hexacarbonylchromium", "CO, carbon monoxide"], "series": [{"series": "on several surfaces: a surface X displaces CO from Cr(CO)₆", "what_changes": "the surface", "here": "hydroxylated monoclinic HfO₂(-111), with 2.3 terminal OH and 2.3 bridging OH per nm²"}, {"series": "on hydroxylated monoclinic HfO₂(-111), with 2.3 terminal OH and 2.3 bridging OH per nm²: a surface O displaces CO from M(CO)₆", "what_changes": "the central atom M", "here": "Cr"}], "method": {"slab": "The slab was cut from the bulk crystal, with 3 trilayers, of which the lowest is held. Water was split on it, at places that were sought with the learned potential PET-MAD and ranked in r²SCAN+rVV10. Its back has the same ending, which is held too. The cell has r²SCAN+rVV10's own lattice constants. A terminal OH can lean over to bridge two Hf at almost no change of energy, so an adsorbate can move it. On the like face of ZrO₂ every OH is bridging. For this record DFT relaxed all but the 45 held atoms of the slab's 126 (Hf₃₆H₁₂O₇₈), in a periodic cell of 11.87 by 12.09 Å at 114° (1.31 nm²) that is 30 Å high.", "dft": "Plane-wave PAW DFT in our DFT code, with a cutoff of 540 eV (around which the plane waves fade out), the Γ point alone, Gaussian smearing of 0.01 eV and a dipole correction. Each gas is one molecule in a box, at the same cutoff. Structures were converged on r²SCAN+rVV10's own forces, to 0.03 eV/Å unless a doubt says otherwise, by our optimiser, in which a learned potential only chooses the next point. Each energy is then a single point with a search for lower electronic states, magnetic ones included. The values in HSE06-D3(BJ), rev-vdW-DF2, RPBE and ωB97M-V are such single points on r²SCAN+rVV10's structures, and not those methods' own minima or saddles. RPBE has no dispersion term, so can put a state that dispersion binds, as it does a large adsorbed molecule, far too high.", "search": "Paths were searched with the potential PET-MAD (PET-MAD-S 1.6, learned from r²SCAN without spin), with D3(BJ) added. From 12 choices of reacting atoms it relaxed 224 poses with the bonds half made, tried to climb from 34 of them to saddles, and drove the bonds from 20 other starts, and found 24 paths, repeats included. The choices were of these sorts: at an OH bonded to one Hf; at an OH bonded to two Hf; at an O atom bonded to three Hf. A second learned potential made 139 further searches for saddles and relaxed 200 poses of the adsorbed gas. The path that is given began as the second potential's proposal. 9 of the lowest paths were then tried in DFT. The record gives one that runs downhill from the gas if there is one, and otherwise the lowest, preferring those without side reactions. Each saddle has a negative curvature in DFT, and was followed down on both sides. A lower path, or another reaction altogether, may exist. Any barrier between the gas and the path's start wasn't searched for in DFT.", "zero_point_terms": "They are harmonic, from the vibrations of 16 atoms at and around the reacting bonds, with all the others held. Each is for r²SCAN+rVV10's own states, and needn't suit a method whose value is between others.", "warnings": "The optimiser's points go through the program's interface for dynamics, which can warn of a trajectory's energy whenever the search jumps to an unrelated structure. A real change of electronic state at a given structure shows against its single point, and is then listed as a doubt."}, "known_errors": ["This sort of step hasn't been checked against measurements. Where 17 of our saddles' energies from the gas were set against experiments, mostly for small molecules on silicon and metals, r²SCAN+rVV10 was off by 0.38 eV on average (70% of their mean size), and too low in 16. On the same structures the error was 0.30 eV (55%) in rev-vdW-DF2, 0.28 eV (51%) in RPBE.", "In 97 random steps of this kind, searched with one potential, a second search with twice the tries found a path more than 0.1 eV lower, or one with no barrier, in 16, where barriers averaged 0.9 eV. Three slower ones hadn't ended, and neither search can find a mechanism that wasn't among its routes.", "On our structures, mostly of non-metals, VASP's single points repeated 133 of r²SCAN+rVV10's barriers to 0.008 eV on average (1% of their mean size), and 159 reaction energies to 0.012 eV (1%). A finer k-mesh moved such values by under 0.01 eV on average (under 1%), and by 0.17 eV at most.", "Energies are electronic ones, extrapolated to no smearing, with no zero-point, thermal or entropy terms and no spin–orbit coupling. They hold for this slab and coverage, and the slab's size wasn't varied for this case."], "doubts": ["Some of these results are doubtful; see the notes after them."], "reacting_bonds": {"site_and_mechanism": "at an OH bonded to one Hf", "bonds_to_form": ["Cr127–O121"], "bonds_to_break": ["Cr127–C132"]}, "outcome": "One saddle was found on the path.", "values": [{"quantity": "barrier", "definition": "The energy of the saddle less that of the adsorbed complex. The path itself starts 0.08 eV above the latter, and no barrier between those two was calculated.", "eV": {"r²SCAN+rVV10": 1.58, "HSE06-D3(BJ)": 1.58, "rev-vdW-DF2": 1.56, "RPBE": 1.56, "ωB97M-V": 1.46}, "agreement": "The slab's 4 methods with dispersion span 0.12 eV, or 8% of r²SCAN+rVV10's value.", "zero_point_term_to_add_eV": {"r²SCAN+rVV10": -0.07}}, {"quantity": "saddle's energy from the gas", "definition": "The energy of the saddle less that of the reactants apart. It's negative where the saddle lies below the gas's level.", "eV": {"r²SCAN+rVV10": 0.67, "HSE06-D3(BJ)": 0.64, "rev-vdW-DF2": 0.94, "RPBE": 2.06, "ωB97M-V": 0.53}, "agreement": "The slab's 4 methods with dispersion agree on the sign, and span 0.41 eV, or 61% of r²SCAN+rVV10's value. RPBE, without dispersion, has the same sign as r²SCAN+rVV10.", "zero_point_term_to_add_eV": {"r²SCAN+rVV10": -0.04}}, {"quantity": "reverse barrier", "definition": "The energy of the saddle less that of the path's end.", "eV": {"r²SCAN+rVV10": 1.19, "HSE06-D3(BJ)": 1.16, "rev-vdW-DF2": 1.08, "RPBE": 0.72, "ωB97M-V": 1.15}, "agreement": "The slab's 4 methods with dispersion span 0.11 eV, or 9% of r²SCAN+rVV10's value.", "zero_point_term_to_add_eV": {"r²SCAN+rVV10": -0.05}}, {"quantity": "largest rise", "definition": "Each method's own largest rise from one state to a later one, between the reactants and the products, among the states that it calculated. In r²SCAN+rVV10 it's from the adsorbed complex to the saddle.", "eV": {"r²SCAN+rVV10": 1.58, "HSE06-D3(BJ)": 1.58, "rev-vdW-DF2": 1.56, "RPBE": 2.06, "ωB97M-V": 1.46}, "agreement": "The slab's 4 methods with dispersion span 0.12 eV, or 8% of r²SCAN+rVV10's value.", "zero_point_term_to_add_eV": {"r²SCAN+rVV10": -0.07}}, {"quantity": "adsorption energy", "definition": "The energy of the adsorbed complex less that of the reactants apart. It's negative where the gas binds, before it reacts. Only places near the reacting sites were searched.", "eV": {"r²SCAN+rVV10": -0.91, "HSE06-D3(BJ)": -0.94, "rev-vdW-DF2": -0.62, "RPBE": 0.5, "ωB97M-V": -0.94}, "agreement": "The slab's 4 methods with dispersion agree on the sign, and span 0.32 eV, or 35% of r²SCAN+rVV10's value. RPBE, without dispersion, has the opposite sign to r²SCAN+rVV10.", "zero_point_term_to_add_eV": {"r²SCAN+rVV10": 0.03}}, {"quantity": "reaction energy", "definition": "The energy of the products apart less that of the reactants apart. It's negative where the step releases energy. The surface after was relaxed from this path's end, and may not be in its lowest form.", "eV": {"r²SCAN+rVV10": 0.12, "HSE06-D3(BJ)": 0.09, "rev-vdW-DF2": 0.42, "RPBE": 1.44, "ωB97M-V": -0.04}, "agreement": "The slab's 4 methods with dispersion disagree on the sign, and span 0.46 eV, or 383% of r²SCAN+rVV10's value. RPBE, without dispersion, has the same sign as r²SCAN+rVV10.", "zero_point_term_to_add_eV": {"r²SCAN+rVV10": -0.04}}, {"quantity": "reaction energy before anything leaves", "definition": "The energy of the path's end less that of the reactants apart.", "eV": {"r²SCAN+rVV10": -0.52, "HSE06-D3(BJ)": -0.51, "rev-vdW-DF2": -0.13, "RPBE": 1.34, "ωB97M-V": -0.63}, "agreement": "The slab's 4 methods with dispersion agree on the sign, and span 0.50 eV, or 96% of r²SCAN+rVV10's value. RPBE, without dispersion, has the opposite sign to r²SCAN+rVV10.", "zero_point_term_to_add_eV": {"r²SCAN+rVV10": 0.01}}, {"quantity": "desorption energy of what leaves", "definition": "The energy of the products apart less that of the path's end. It includes the surface's relaxation afterwards, and no barrier to it was searched for.", "eV": {"r²SCAN+rVV10": 0.65, "HSE06-D3(BJ)": 0.6, "rev-vdW-DF2": 0.55, "RPBE": 0.1, "ωB97M-V": 0.59}, "agreement": "The slab's 4 methods with dispersion agree on the sign, and span 0.10 eV, or 15% of r²SCAN+rVV10's value. RPBE, without dispersion, has the same sign as r²SCAN+rVV10.", "zero_point_term_to_add_eV": {"r²SCAN+rVV10": -0.05}}], "rate_constants": {"about": "log₁₀ of rates in s⁻¹ over one saddle at one site, by harmonic transition-state theory. Each takes its method's energies, and r²SCAN+rVV10's quantum vibrations of the atoms that the zero-point terms cover, with those under 50 cm⁻¹ raised to that. The spread is that of the methods with dispersion. It isn't the whole error, since tunnelling, other paths, anharmonic motion and the other atoms' entropy are left out. None is given where a barrier is too low for the theory, or from a molecule that the method binds by under 3kT. They haven't been checked against measurements, and aren't rates of growth or etching.", "tables": [{"of": "From the gas over the saddle. It's for a free site and an ideal gas at 1 Torr, and holds while adsorbed molecules mostly desorb again. None is given where they would mostly fill the site.", "rates": [{"celsius": 100, "log10_per_second": {"r²SCAN+rVV10": -8.1, "HSE06-D3(BJ)": -7.8, "rev-vdW-DF2": -11.9, "RPBE": -26.9, "ωB97M-V": -6.2}, "spread_in_decades": 5.7}, {"celsius": 200, "log10_per_second": {"r²SCAN+rVV10": -6.1, "HSE06-D3(BJ)": -5.8, "rev-vdW-DF2": -9.0, "RPBE": -20.9, "ωB97M-V": -4.6}, "spread_in_decades": 4.4}, {"celsius": 300, "log10_per_second": {"r²SCAN+rVV10": -4.8, "HSE06-D3(BJ)": -4.5, "rev-vdW-DF2": -7.2, "RPBE": -16.9, "ωB97M-V": -3.5}, "spread_in_decades": 3.7}, {"celsius": 400, "log10_per_second": {"r²SCAN+rVV10": -3.8, "HSE06-D3(BJ)": -3.6, "rev-vdW-DF2": -5.8, "RPBE": -14.2, "ωB97M-V": -2.7}, "spread_in_decades": 3.1}]}, {"of": "From the adsorbed complex over the saddle. The molecule can desorb instead, so this doesn't rank gases by how readily they react.", "rates": [{"celsius": 100, "log10_per_second": {"r²SCAN+rVV10": -6.9, "HSE06-D3(BJ)": -6.9, "rev-vdW-DF2": -6.7, "RPBE": null, "ωB97M-V": -5.3}, "spread_in_decades": 1.6}, {"celsius": 200, "log10_per_second": {"r²SCAN+rVV10": -2.5, "HSE06-D3(BJ)": -2.5, "rev-vdW-DF2": -2.3, "RPBE": null, "ωB97M-V": -1.3}, "spread_in_decades": 1.2}, {"celsius": 300, "log10_per_second": {"r²SCAN+rVV10": 0.4, "HSE06-D3(BJ)": 0.4, "rev-vdW-DF2": 0.6, "RPBE": null, "ωB97M-V": 1.4}, "spread_in_decades": 1.0}, {"celsius": 400, "log10_per_second": {"r²SCAN+rVV10": 2.4, "HSE06-D3(BJ)": 2.4, "rev-vdW-DF2": 2.6, "RPBE": null, "ωB97M-V": 3.3}, "spread_in_decades": 0.9}]}, {"of": "Backwards from the path's end over the saddle. The molecule can desorb instead, so this doesn't rank gases by how readily they react.", "rates": [{"celsius": 100, "log10_per_second": {"r²SCAN+rVV10": -2.4, "HSE06-D3(BJ)": -1.9, "rev-vdW-DF2": -0.8, "RPBE": null, "ωB97M-V": -1.8}, "spread_in_decades": 1.6}, {"celsius": 200, "log10_per_second": {"r²SCAN+rVV10": 1.0, "HSE06-D3(BJ)": 1.4, "rev-vdW-DF2": 2.2, "RPBE": null, "ωB97M-V": 1.4}, "spread_in_decades": 1.2}, {"celsius": 300, "log10_per_second": {"r²SCAN+rVV10": 3.2, "HSE06-D3(BJ)": 3.5, "rev-vdW-DF2": 4.2, "RPBE": null, "ωB97M-V": 3.5}, "spread_in_decades": 1.0}, {"celsius": 400, "log10_per_second": {"r²SCAN+rVV10": 4.7, "HSE06-D3(BJ)": 5.0, "rev-vdW-DF2": 5.6, "RPBE": null, "ωB97M-V": 5.0}, "spread_in_decades": 0.9}]}]}, "notes": ["A separate search over sites and conformers found no product of this equation alone that lies more than 0.05 eV below this path's."], "states": {"about": "All of these are r²SCAN+rVV10's, unless a key names another method. An atom's number is its place in the cell, and a bonded neighbour is any atom within about 1.3 times the sum of the covalent radii, which at a saddle can be a mere contact. Energies count from the surface before the step, with any arriving gas far away. An imaginary wavenumber is from DFT's curvature along a direction that the optimiser's model gave, so its size is a lower limit. Stiff vibrations are the harmonic ones above 1300 cm⁻¹, of the atoms around the reacting bonds alone. A slab's gap and edges are those of the whole thin slab at its k-points, surface states and underside included, so they aren't the material's own. Where a molecule has no bound empty level, its LUMO is a state of its box. The dipole is the whole cell's, and is positive where its positive end is on top.", "in_order": [{"state": "the surface before the step", "is": "a minimum", "stiff_vibrations_per_cm": [3840], "bonded_neighbours_Å": {"O121": "H124 0.96, Hf97 2.03"}, "bader_charges_e": {"O121": -1.25}, "gap_eV": {"r²SCAN+rVV10": 4.86, "HSE06-D3(BJ)": 5.98}, "band_edges_from_the_vacuum_eV": {"r²SCAN+rVV10": {"highest_filled": -7.01, "lowest_empty": -2.15}, "HSE06-D3(BJ)": {"highest_filled": -7.74, "lowest_empty": -1.76}}, "dipole_e_Å": 0.01}, {"state": "the arriving gas", "is": "a molecule of CrC₆O₆", "lengths_Å": {"Cr127–C132": 1.89}, "stiff_vibrations_per_cm": [2047, 2047, 2047, 2071, 2071, 2164], "bonded_neighbours_Å": {"Cr127": "C134 1.89, C138 1.89, C132 1.89, C130 1.89, C128 1.89, C136 1.90", "C132": "O133 1.14, Cr127 1.89"}, "bader_charges_e": {"Cr127": 1.27, "C132": 0.97}, "homo_lumo_gap_eV": {"r²SCAN+rVV10": 4.34, "HSE06-D3(BJ)": 5.24}}, {"state": "the adsorbed complex", "is": "a minimum off the path, the lowest that was found with the gas whole, which may lie at another site", "energy_eV": -0.91, "lengths_Å": {"Cr127–C132": 1.9, "O131–Hf101": 2.59, "O137–Hf107": 2.64}, "stiff_vibrations_per_cm": [1976, 2015, 2057, 2068, 2078, 2160, 3814], "bonded_neighbours_Å": {"Hf101": "O80 2.00, O105 2.12, O113 2.12, O95 2.13, O111 2.17, O89 2.24, O131 2.59", "Hf107": "O83 2.01, O96 2.05, O116 2.13, O85 2.13, O109 2.17, O114 2.25, O137 2.64", "Cr127": "C136 1.88, C130 1.89, C138 1.90, C132 1.90, C134 1.90, C128 1.90", "O131": "C130 1.15, Hf101 2.59", "C132": "O133 1.14, Cr127 1.90", "O137": "C136 1.15, Hf107 2.64"}, "bader_charges_e": {"Hf101": 2.72, "Hf107": 2.74, "Cr127": 1.28, "O131": -1.24, "C132": 0.99, "O137": -1.24, "sum over the atoms from the gas": -0.03}, "gap_eV": {"r²SCAN+rVV10": 4.05, "HSE06-D3(BJ)": 4.98}, "dipole_e_Å": 0.24, "other_bonds_since_the_reactants": "Hf101–O131 and Hf107–O137 formed"}, {"state": "the path's start", "is": "a minimum", "energy_eV": -0.83, "lengths_Å": {"Cr127–O121": 4.2, "Cr127–C132": 1.9}, "other_bonds_since_the_reactants": "Hf101–O135 and Hf108–O139 formed"}, {"state": "the saddle", "is": "a saddle", "energy_eV": 0.67, "lengths_Å": {"Cr127–O121": 2.86, "Cr127–C132": 2.91}, "angles_deg": {"C132–Cr127–O121": 61}, "imaginary_wavenumber_per_cm": 127, "stiff_vibrations_per_cm": [1921, 1965, 2015, 2060, 2122, 2171, 3796], "bonded_neighbours_Å": {"O121": "H124 0.96, Hf97 2.10", "Cr127": "C128 1.82, C138 1.85, C134 1.86, C136 1.91, C130 1.92", "C132": "O133 1.13"}, "bader_charges_e": {"O121": -1.24, "Cr127": 1.29, "C132": 1.17}, "gap_eV": {"r²SCAN+rVV10": 2.22, "HSE06-D3(BJ)": 3.23}, "dipole_e_Å": 0.0, "other_bonds_since_the_reactants": "Hf101–O135 and Hf108–O139 formed"}, {"state": "the path's end", "is": "a minimum", "energy_eV": -0.52, "lengths_Å": {"Cr127–O121": 2.16, "Cr127–C132": 4.95}, "stiff_vibrations_per_cm": [1874, 1930, 2023, 2062, 2123, 2223, 3757], "bonded_neighbours_Å": {"O121": "H124 0.96, Hf97 2.15, Cr127 2.16", "Cr127": "C134 1.83, C138 1.83, C128 1.84, C136 1.92, C130 1.93, O121 2.16", "C132": "O133 1.12, Hf100 2.55"}, "bader_charges_e": {"O121": -1.25, "Cr127": 1.33, "C132": 1.17}, "gap_eV": {"r²SCAN+rVV10": 2.69, "HSE06-D3(BJ)": 3.66}, "dipole_e_Å": -0.14, "other_bonds_since_the_reactants": "Hf100–C132, Hf101–O135 and Hf108–O139 formed"}, {"state": "the surface after the step", "is": "a minimum", "lengths_Å": {"Cr127–O121": 2.17}, "stiff_vibrations_per_cm": [1870, 1928, 2026, 2066, 2125, 3748], "bonded_neighbours_Å": {"O121": "H124 0.97, Hf97 2.15, Cr127 2.17", "Cr127": "C134 1.83, C138 1.83, C128 1.84, C136 1.93, C130 1.93, O121 2.17"}, "bader_charges_e": {"O121": -1.25, "Cr127": 1.33}, "gap_eV": {"r²SCAN+rVV10": 2.71, "HSE06-D3(BJ)": 3.68}, "band_edges_from_the_vacuum_eV": {"r²SCAN+rVV10": {"highest_filled": -6.1, "lowest_empty": -3.39}, "HSE06-D3(BJ)": {"highest_filled": -6.61, "lowest_empty": -2.94}}, "dipole_e_Å": -0.19, "other_bonds_since_the_reactants": "Hf101–O135 and Hf108–O139 formed"}, {"state": "the leaving gas", "is": "a molecule of CO", "stiff_vibrations_per_cm": [2196], "bonded_neighbours_Å": {"C132": "O133 1.13"}, "bader_charges_e": {"C132": 1.21}, "homo_lumo_gap_eV": {"r²SCAN+rVV10": 7.82, "HSE06-D3(BJ)": 9.19}}]}, "structures": {"about": "Positions in Å of the reacting groups and the atoms that hold them, with the vacuum along +z. The slab is periodic in its plane, so two bonded atoms may be printed a cell apart. The minima and saddles are r²SCAN+rVV10's.", "the path's start": "Hf97 8.25 9.29 14.80; Hf100 10.76 6.89 14.81; Hf101 5.15 10.58 14.84; Hf108 5.00 7.14 15.08; O121 7.98 8.73 16.76; H124 8.81 8.66 17.25; Cr127 5.00 8.99 19.72; C128 3.22 9.68 19.68; O129 2.17 10.10 19.63; C130 5.51 10.35 20.95; O131 5.82 11.18 21.68; C132 6.77 8.30 19.76; O133 7.83 7.88 19.81; C134 5.42 10.08 18.27; O135 5.61 10.72 17.33; C136 4.50 7.80 21.13; O137 4.19 7.09 21.96; C138 4.54 7.74 18.42; O139 4.28 7.02 17.56", "the saddle": "Hf97 8.25 9.29 14.78; Hf100 10.77 6.89 14.80; Hf101 5.14 10.58 14.86; Hf108 4.99 7.14 15.09; O121 8.03 8.72 16.78; H124 8.89 8.65 17.21; Cr127 6.51 8.51 19.20; C128 5.26 9.20 20.32; O129 4.46 9.65 21.03; C130 7.91 9.60 19.97; O131 8.70 10.29 20.41; C132 8.48 6.45 18.60; O133 8.71 5.36 18.79; C134 6.05 9.86 18.02; O135 5.60 10.66 17.31; C136 6.70 7.15 20.53; O137 6.68 6.40 21.39; C138 5.22 7.55 18.28; O139 4.40 7.07 17.63", "the path's end": "Hf97 8.24 9.30 14.77; Hf100 10.76 6.88 14.86; Hf101 5.13 10.59 14.87; Hf108 4.99 7.14 15.12; O121 8.14 8.71 16.84; H124 9.07 8.66 17.07; Cr127 6.99 8.82 18.67; C128 6.13 8.96 20.29; O129 5.59 9.04 21.31; C130 8.32 10.06 19.31; O131 9.04 10.84 19.71; C132 11.37 6.93 17.33; O133 11.64 7.11 18.40; C134 5.98 10.16 17.93; O135 5.25 10.89 17.39; C136 7.91 7.24 19.27; O137 8.39 6.28 19.63; C138 5.59 7.80 18.05; O139 4.65 7.26 17.61"}, "notes_on_the_results": {"doubts": ["In the adsorbed complex, from which the barrier counts, the gas is bonded to Hf101 and not to the reacting site. By the saddle that hold has given way to Hf101–O135, and the value includes that change."]}, "run_times": ["search for the step's paths with the learned potential PET-MAD and D3(BJ) (139 atoms): 6,851 s on 16 vCPUs (AMD EPYC).", "first guesses at the step's saddles with the learned potential PET-MAD and D3(BJ) (139 atoms): 621 s on 16 vCPUs (AMD EPYC).", "searches for saddles and their ends with a learned potential, and not DFT, 3 runs (139 atoms): 26 to 346 s each on one shared H100.", "turning groups about their bonds, with no energies: 3 s on 4 vCPUs (AMD EPYC).", "relaxations with a learned potential, and not DFT, 2 runs (137 to 139 atoms): 25 to 38 s each on one shared H100.", "checks of the proposed structures with the learned potential PET-MAD and D3(BJ), 2 runs (139 atoms): 45 to 205 s each on 8 vCPUs (AMD EPYC, Intel Xeon).", "r²SCAN+rVV10 relaxation in our DFT code, with the learned potential PET-MAD choosing the steps, 10 runs (126 to 139 atoms): 46 to 356 s each on 16 vCPUs (AMD EPYC, Intel Xeon).", "r²SCAN+rVV10 single point in our DFT code, with a search for lower electronic states, 13 runs (126 to 139 atoms): 105 to 614 s each on 16 vCPUs (AMD EPYC, Intel Xeon, Intel Xeon 6975P-C).", "r²SCAN+rVV10 relaxation of a molecule in our DFT code, with the learned potential PET-MAD choosing the steps, 2 runs (2 to 13 atoms): 16 to 69 s each on 8 vCPUs (AMD EPYC, Intel Xeon).", "r²SCAN+rVV10 single point of a molecule in our DFT code, with a search for lower electronic states, 2 runs (2 to 13 atoms): 18 to 111 s each on 8 vCPUs (AMD EPYC, AMD EPYC 9755).", "r²SCAN+rVV10 search for saddles and their ends in our DFT code, with the learned potential PET-MAD choosing the steps (139 atoms): 2,419 s on 16 vCPUs (AMD EPYC).", "search for the lowest product with the learned potential PET-MAD and D3(BJ) (139 atoms): 503 s on 16 vCPUs (AMD EPYC).", "rev-vdW-DF2 single point of a molecule in our DFT code, with a search for lower electronic states, 2 runs (2 to 13 atoms): 19 to 26 s each on 8 vCPUs (AMD EPYC).", "RPBE single point of a molecule in our DFT code, with a search for lower electronic states, 2 runs (2 to 13 atoms): 11 to 16 s each on 8 vCPUs (AMD EPYC).", "HSE06-D3(BJ) single point of a molecule in our DFT code, with a search for lower electronic states (13 atoms): 12 s on one H100.", "ωB97M-V single point of a molecule in our DFT code, with a search for lower electronic states (13 atoms): 30 s on one H100.", "HSE06-D3(BJ) single point of a molecule in our DFT code, with a search for lower electronic states (2 atoms): 9 s on 8 vCPUs (AMD EPYC).", "ωB97M-V single point of a molecule in our DFT code, with a search for lower electronic states (2 atoms): 22 s on 8 vCPUs (AMD EPYC).", "rev-vdW-DF2 single point in our DFT code, with a search for lower electronic states (126 atoms): 72 s on 16 vCPUs (AMD EPYC).", "RPBE single point in our DFT code, with a search for lower electronic states (126 atoms): 60 s on 16 vCPUs (AMD EPYC).", "HSE06-D3(BJ) single point in our DFT code, with a search for lower electronic states (126 atoms): 18 s on one H200.", "ωB97M-V single point in our DFT code, with a search for lower electronic states (126 atoms): 56 s on one H200.", "rev-vdW-DF2 single points on 4 structures in our DFT code, with a search for lower electronic states (139 atoms): 357 s on 16 vCPUs (AMD EPYC).", "RPBE single points on 4 structures in our DFT code, with a search for lower electronic states (139 atoms): 254 s on 16 vCPUs (AMD EPYC).", "HSE06-D3(BJ) single points on 4 structures in our DFT code, with a search for lower electronic states (139 atoms): 109 s on one H100.", "ωB97M-V single points on 4 structures in our DFT code, with a search for lower electronic states (139 atoms): 287 s on one H100.", "r²SCAN+rVV10 force constants by finite differences in our DFT code, 5 runs (126 to 139 atoms): 236 to 3,091 s each on 16 vCPUs (AMD EPYC, Intel Xeon).", "r²SCAN+rVV10 force constants by finite differences in our DFT code, 2 runs (2 to 13 atoms): 46 to 668 s each on 8 vCPUs (AMD EPYC, Intel Xeon)."]}